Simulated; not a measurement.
{"formula": "Ba3HfS5", "space_group": "I4/mcm", "property": "electronic permittivity and Born charges", "method": {"name": "HSE06 perturbation theory, with the ions held, on the structure from r²SCAN+rVV10", "program": "dft", "known_error": "In our tests of HSE06 on 19 crystals without moments, the electronic permittivity was typically 2% from the measured one, and at worst 35% too low."}, "notes": ["The indices and the reflectance, at normal incidence, hold well below the gap and above the vibrations, and the polarisability is by Clausius and Mossotti's relation. A single permittivity is a mean over directions, and the single index and the reflectance follow from the mean electronic permittivity. The principal indices are listed lowest first, and the birefringence is their spread.", "Tensors have x along a and y in the plane of a and b, and a Born tensor is that of the atom at its site's listed position, with a row for each direction of the field. An element's sites are numbered in the structure's order.", "The values leave out spin–orbit coupling.", "The remaining notes are on the crystal's structure and ground state.", "The gap in r²SCAN+rVV10 is typically 20 to 30% too narrow, by our tests."], "caution": "Some of these results are doubtful; see the notes after them.", "structure": {"cell": {"a": 8.427, "c": 14.38}, "sites": [["Ba", "4a", 0, 0, 0.25], ["Ba", "8h", 0.1606, 0.6606, 0], ["Hf", "4b", 0, 0.5, 0.25], ["S", "4c", 0, 0, 0], ["S", "16l", 0.1554, 0.6554, 0.3507]], "relaxed_in": "r²SCAN+rVV10", "starting_structure": "a calculated one from the Alexandria database"}, "values": {"electronic_permittivity": 4.93, "refractive_index": 2.22, "principal_refractive_indices": [2.209, 2.209, 2.242], "birefringence": 0.033, "reflectance_below_the_gap": 0.144, "electronic_polarisability_Å3_per_formula_unit": 34.6, "electronic_permittivity_tensor": [[4.88, 0, 0], [0, 4.88, 0], [0, 0, 5.03]], "born_charges_e": [{"site": "Ba1", "mean": 2.73, "tensor": [[2.76, 0, 0], [0, 2.76, 0], [0, 0, 2.67]]}, {"site": "Ba2", "mean": 2.75, "tensor": [[2.74, -0.02, 0], [-0.02, 2.74, 0], [0, 0, 2.76]]}, {"site": "Hf", "mean": 2.99, "tensor": [[2.71, 0, 0], [0, 2.71, 0], [0, 0, 3.54]]}, {"site": "S1", "mean": -2.76, "tensor": [[-2.84, 0.34, 0], [-0.34, -2.84, 0], [0, 0, -2.6]]}, {"site": "S2", "mean": -2.11, "tensor": [[-2.03, -0.49, -0.53], [-0.49, -2.03, -0.53], [-0.68, -0.68, -2.28]]}]}, "ground_state": {"method": "r²SCAN+rVV10", "program": "dft", "energy_above_hull_meV_per_atom": 75, "magnetic_order": "none"}, "notes_on_the_results": {"notes": ["The structure's stability wasn't tested in HSE06. In r²SCAN+rVV10 a vibration at Γ is imaginary, at 23i cm⁻¹."]}, "run_times": {"this_property": ["HSE06 single point (18 atoms, 16 k-points): 19 s on 16 vCPUs (Intel Xeon).", "HSE06 DFPT permittivity and Born charges with their ground state (18 atoms, 16 k-points): 7.7 min on 32 vCPUs (Intel Xeon).", "Together these used 4.2 vCPU-hours."]}}